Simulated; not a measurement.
{"formula": "K2Co3(P2O7)2·2H2O", "space_group": "P2_1/c", "property": "refractive index and optical absorption", "method": {"name": "r²SCAN+U by independent particles, moved to HSE06's gap, without excitons, local fields, phonons or spin–orbit coupling", "program": "dft", "known_error": "We have no test on magnets, and in our tests on 54 other crystals with direct gaps over 1.2 eV, it missed the refractive index measured below the gap by 3% on average."}, "notes": ["In a magnet one shift for all transitions is crude, and those within an ion's own shell, which colour many such crystals, are missing.", "The onsets share the error of HSE06's gap. In our tests on 44 magnetic insulators of 3d metals, HSE06 missed the measured gap, mostly an edge of absorption, by 0.7 eV on average, and was usually too wide.", "Coordinates of k are in the reciprocal axes of the conventional cell.", "The remaining notes are on the crystal's structure and ground state.", "In our tests on oxides, the gap in r²SCAN with a U missed measured ones by 0.5 eV on average, and was about as often too wide as too narrow.", "r²SCAN+U can choose the wrong magnetic order, or give one to a crystal that really has none."], "structure": {"cell": {"a": 9.123, "b": 8.11, "c": 9.223, "beta": 99.28}, "sites": [["K", "4e", 0.4244, 0.225, 0.0232], ["Co", "2a", 0, 0, 0], ["Co", "4e", 0.1349, 0.6394, 0.9978], ["H", "4e", 0.2163, 0.0331, 0.7328], ["H", "4e", 0.3757, 0.5085, 0.2035], ["P", "4e", 0.1022, 0.1977, 0.2903], ["P", "4e", 0.3041, 0.5692, 0.7344], ["O", "4e", 0.0105, 0.2042, 0.1371], ["O", "4e", 0.0402, 0.0755, 0.3895], ["O", "4e", 0.1368, 0.1354, 0.8618], ["O", "4e", 0.1831, 0.6266, 0.6099], ["O", "4e", 0.2624, 0.1243, 0.2661], ["O", "4e", 0.2721, 0.5009, 0.1546], ["O", "4e", 0.3034, 0.6608, 0.8773], ["O", "4e", 0.456, 0.5568, 0.6908]], "relaxed_in": "r²SCAN+U (U = 2.3 eV on Co)", "starting_structure": "a calculated one from the Materials Project"}, "values": {"refractive_index_at_long_wavelengths": 1.61, "electronic_permittivity": 2.59, "refractive_index_at_589_nm": 1.62, "refractive_index_at_589_nm_by_polarisation": {"along b": 1.62, "at 23° from c": 1.62, "at 13° from a": 1.63}, "birefringence_at_long_wavelengths": 0.011, "birefringence_at_589_nm": 0.011, "abbe_number": 68, "onset_of_direct_absorption_at_1_per_μm_eV": 5.0, "onset_above_band_gap_eV": 0.22, "onset_of_direct_absorption_at_10_per_μm_eV": 7.74, "direct_absorption_at_589_nm_per_μm": 0, "efficiency_of_an_ideal_solar_cell_0.5_μm_thick_by_direct_absorption_percent": 0.0}, "ground_state": {"method": "r²SCAN+U", "program": "dft", "energy_above_hull_meV_per_atom": 0, "magnetic_order": "antiferromagnetic"}, "notes_on_the_results": {"notes": ["Every transition is moved up by 1.13 eV, which makes the least direct gap 4.78 eV, as in HSE06. That is also its band gap.", "The transition across r²SCAN+U's least direct gap, at the zone-boundary point k = (0.5, 0.5, −0.5), is forbidden or nearly so: its Kane energy 2|p|²/m is under 0.01 eV. No transition at that point up to 3.0 eV higher has a mean Kane energy of 1 eV.", "Some polarisation reaches 1 per μm at 4.98 eV, and each has done so by 5.19 eV. But they don't all reach it at once until 5.84 eV."]}, "run_times": {"this_property": ["HSE06 single point with band energies (58 atoms, 8 k-points, bands at 4 k-points, spin-polarised): 2.2 min on 32 vCPUs (AMD EPYC).", "r²SCAN+U single point with independent-particle optics (58 atoms, 60 k-points, 30-point k-mesh for the optics, 373 bands, k·p interpolation between the k-points, spin-polarised): 2.5 min on 16 vCPUs (AMD EPYC).", "r²SCAN+U single point with independent-particle optics (58 atoms, 60 k-points, 1 k-point for the optics, 123 empty bands, spin-polarised): 4.3 min on 16 vCPUs (AMD EPYC).", "Together these used 3.0 vCPU-hours."]}}